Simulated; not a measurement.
{"material": "amorphous Al₀.₉Sr₀.₁O₁.₄₅ on 4H-SiC", "family": "amorphous insulators on GaN and silicon carbide", "design": {"channel": "4H-SiC", "host": "Al", "guest": "Sr", "share": 0.1, "nitrogen": 0}, "what": "one periodic stack of amorphous Al₀.₉Sr₀.₁O₁.₄₅ and 4H-SiC(0001), with two interfaces", "formula": "Al42Sr5C120H24O80Si120", "method": "Quenched from the melt with the learned potential PET-MAD, and partly relaxed in r²SCAN with the channel's inner planes held. The barriers use this stack's line-up, HSE06 edges for the channel, and dielectric-dependent PBE0 edges for the vibrating glass. The channel is two mirrored halves, whose backs are capped with hydrogen and face each other across a gap.", "check_against_measurements": {"summary": "Barriers for holes were compared with 18 photoemission values from three groups, mostly of simple oxides on GaN. A change of insulator within one group's values was 0.63 eV off, against 1.03 eV for predicting no change, but among the metal oxides alone it was hardly better than predicting no change. Barriers for electrons failed the same check (1.6 eV off, no better than no change), and oxynitrides, the interface's own dipole and the other properties are unchecked.", "properties": {"barrier for holes": {"bar": "missed, with an error in a change of 0.63 eV, where 0.5 was allowed and predicting no change gives 1.03", "least_change_taken_as_resolved": "0.65 eV"}}, "failed": {"barrier for electrons": "an error in a change of 1.63 eV, against a bar of 0.50 and 1.60 for predicting no change"}}, "known_limit": "Against 12 measured cases on GaN and SiC, ten of this method's conduction edges were within about 0.8 eV, as often high as low. MgO's was about 3 eV too low, and that of an oxide of Al and Ti 1.5 eV too high. So a change in the barrier for electrons between insulators was no better than predicting none.", "caveats": ["By our own rule, a cell is partly crystallised if its cations' strongest Bragg peak is over half a perfect crystal's. Glassy ones have 0.15 to 0.4 of it, and some lie between.", "The hybrid's gaps of these glasses can miss those of real films by about 2 eV either way. Silica's is 9.9 eV against a measured 8.9 (Afanas'ev and Stesmans, 2000), and MgO's barriers on GaN are 2.3 eV for holes and 0.1 for electrons, against a measured 1.2 and 2.8 (Supardan and colleagues, 2019)."], "against_photoemission": "This very pair wasn't compared. In the check's Al₂O₃ on 4H-SiC, the insulator's conduction edge over the channel's valence edge is 0.82 eV below one group's measured value, and the barrier for holes is 0.71 eV above one group's measured value. This design may miss by another amount.", "quench_ps": 13.8, "partly_crystallised": false, "strongest_bragg_peak_of_the_cations": 0.176, "barriers_ev": {"electrons": 0.623, "holes": 3.398}, "r2scan_gap_at_one_k_point_ev": 2.942, "largest_force_left_ev_angstrom": 0.041, "structure_from_learned_potential": {"lattice_angstrom": [[9.228, 5.328, 0.0], [-9.228, 5.328, 0.0], [0.0, 0.0, 45.713]], "sites_fractional": [["Si", 0.9954, 0.5024, 0.5986], ["Si", 0.167, 0.8446, 0.5997], ["Si", 0.993, 0.0001, 0.6017], ["Si", 0.1631, 0.3422, 0.6014], ["Si", 0.3318, 0.6715, 0.599], ["Si", 0.3374, 0.1722, 0.5989], ["Si", 0.4936, 0.5009, 0.6003], ["Si", 0.6627, 0.838, 0.5994], ["Si", 0.4982, 0.0038, 0.5992], ["Si", 0.667, 0.3421, 0.5992], ["Si", 0.8342, 0.6716, 0.5982], ["Si", 0.8352, 0.1746, 0.6026], ["C", 0.1646, 0.6726, 0.5868], ["C", 0.3343, 0.0047, 0.5847], ["C", 0.1639, 0.1704, 0.5889], ["C", 0.3302, 0.5034, 0.5859], ["C", 0.4982, 0.8374, 0.5852], ["C", 0.5003, 0.3398, 0.5851], ["C", 0.663, 0.6697, 0.5869], ["C", 0.8313, 0.0055, 0.5872], ["C", 0.6675, 0.1722, 0.5876], ["C", 0.832, 0.5042, 0.5843], ["C", 0.9996, 0.8403, 0.5855], ["C", 0.9977, 0.336, 0.5858], ["Si", 0.1662, 0.6678, 0.5448], ["Si", 0.3335, 0.0006, 0.5441], ["Si", 0.1656, 0.1671, 0.5456], ["Si", 0.3326, 0.5001, 0.5446], ["Si", 0.4997, 0.8339, 0.5442], ["Si", 0.5003, 0.3347, 0.5442], ["Si", 0.6656, 0.6668, 0.5448], ["Si", 0.8334, 0.0014, 0.5451], ["Si", 0.6673, 0.1678, 0.5452], ["Si", 0.833, 0.5004, 0.5438], ["Si", 0.0002, 0.835, 0.5444], ["Si", 0.9994, 0.3331, 0.5447], ["C", 0.1667, 0.5, 0.5308], ["C", 0.3333, 0.8333, 0.5308], ["C", 0.1667, 1.0, 0.5308], ["C", 0.3333, 0.3333, 0.5308], ["C", 0.5, 0.6667, 0.5308], ["C", 0.5, 0.1667, 0.5308], ["C", 0.6667, 0.5, 0.5308], ["C", 0.8333, 0.8333, 0.5308], ["C", 0.6667, 1.0, 0.5308], ["C", 0.8333, 0.3333, 0.5308], ["C", 0.0, 0.6667, 0.5308], ["C", 0.0, 0.1667, 0.5308], ["Si", 0.1667, 0.5, 0.4893], ["Si", 0.3333, 0.8333, 0.4893], ["Si", 0.1667, 1.0, 0.4893], ["Si", 0.3333, 0.3333, 0.4893], ["Si", 0.5, 0.6667, 0.4893], ["Si", 0.5, 0.1667, 0.4893], ["Si", 0.6667, 0.5, 0.4893], ["Si", 0.8333, 0.8333, 0.4893], ["Si", 0.6667, 1.0, 0.4893], ["Si", 0.8333, 0.3333, 0.4893], ["Si", 0.0, 0.6667, 0.4893], ["Si", 0.0, 0.1667, 0.4893], ["C", 0.1667, 0.6667, 0.4755], ["C", 0.3333, 0.0, 0.4755], ["C", 0.1667, 0.1667, 0.4755], ["C", 0.3333, 0.5, 0.4755], ["C", 0.5, 0.8333, 0.4755], ["C", 0.5, 0.3333, 0.4755], ["C", 0.6667, 0.6667, 0.4755], ["C", 0.8333, 0.0, 0.4755], ["C", 0.6667, 0.1667, 0.4755], ["C", 0.8333, 0.5, 0.4755], ["C", 0.0, 0.8333, 0.4755], ["C", 0.0, 0.3333, 0.4755], ["Si", 0.1667, 0.6667, 0.4342], ["Si", 0.3333, 0.0, 0.4342], ["Si", 0.1667, 0.1667, 0.4342], ["Si", 0.3333, 0.5, 0.4342], ["Si", 0.5, 0.8333, 0.4342], ["Si", 0.5, 0.3333, 0.4342], ["Si", 0.6667, 0.6667, 0.4342], ["Si", 0.8333, 0.0, 0.4342], ["Si", 0.6667, 0.1667, 0.4342], ["Si", 0.8333, 0.5, 0.4342], ["Si", 0.0, 0.8333, 0.4342], ["Si", 0.0, 0.3333, 0.4342], ["C", 1.0, 0.5, 0.4206], ["C", 0.1667, 0.8333, 0.4206], ["C", 0.0, 0.0, 0.4206], ["C", 0.1667, 0.3333, 0.4206], ["C", 0.3333, 0.6667, 0.4206], ["C", 0.3333, 0.1667, 0.4206], ["C", 0.5, 0.5, 0.4206], ["C", 0.6667, 0.8333, 0.4206], ["C", 0.5, 1.0, 0.4206], ["C", 0.6667, 0.3333, 0.4206], ["C", 0.8333, 0.6667, 0.4206], ["C", 0.8333, 0.1667, 0.4206], ["Si", 1.0, 0.5, 0.3792], ["Si", 0.1667, 0.8333, 0.3792], ["Si", 0.0, 0.0, 0.3792], ["Si", 0.1667, 0.3333, 0.3792], ["Si", 0.3333, 0.6667, 0.3792], ["Si", 0.3333, 0.1667, 0.3792], ["Si", 0.5, 0.5, 0.3792], ["Si", 0.6667, 0.8333, 0.3792], ["Si", 0.5, 1.0, 0.3792], ["Si", 0.6667, 0.3333, 0.3792], ["Si", 0.8333, 0.6667, 0.3792], ["Si", 0.8333, 0.1667, 0.3792], ["C", 0.1667, 0.6667, 0.3654], ["C", 0.3333, 0.0, 0.3654], ["C", 0.1667, 0.1667, 0.3654], ["C", 0.3333, 0.5, 0.3654], ["C", 0.5, 0.8333, 0.3654], ["C", 0.5, 0.3333, 0.3654], ["C", 0.6667, 0.6667, 0.3654], ["C", 0.8333, 0.0, 0.3654], ["C", 0.6667, 0.1667, 0.3654], ["C", 0.8333, 0.5, 0.3654], ["C", 0.0, 0.8333, 0.3654], ["C", 0.0, 0.3333, 0.3654], ["H", 0.1667, 0.6667, 0.342], ["H", 0.3333, 0.0, 0.342], ["H", 0.1667, 0.1667, 0.342], ["H", 0.3333, 0.5, 0.342], ["H", 0.5, 0.8333, 0.342], ["H", 0.5, 0.3333, 0.342], ["H", 0.6667, 0.6667, 0.342], ["H", 0.8333, 0.0, 0.342], ["H", 0.6667, 0.1667, 0.342], ["H", 0.8333, 0.5, 0.342], ["H", 0.0, 0.8333, 0.342], ["H", 0.0, 0.3333, 0.342], ["Si", 0.0024, 0.5028, 0.9997], ["Si", 0.1694, 0.8381, 0.9985], ["Si", 0.0011, 0.0031, 0.0004], ["Si", 0.1732, 0.3378, 0.9985], ["Si", 0.3357, 0.6656, 0.999], ["Si", 0.3384, 0.1691, 0.999], ["Si", 0.5044, 0.5036, 0.0012], ["Si", 0.6636, 0.8354, 0.0005], ["Si", 0.5031, 0.0054, 0.9998], ["Si", 0.6704, 0.342, 0.001], ["Si", 0.8379, 0.6723, 0.0012], ["Si", 0.8364, 0.1726, 0.9999], ["C", 0.1699, 0.6703, 0.0125], ["C", 0.3354, 0.0029, 0.0135], ["C", 0.1705, 0.1694, 0.0124], ["C", 0.3367, 0.5015, 0.0141], ["C", 0.4991, 0.836, 0.0132], ["C", 0.5015, 0.336, 0.0142], ["C", 0.6686, 0.6711, 0.014], ["C", 0.8327, 0.002, 0.0138], ["C", 0.6701, 0.1732, 0.0136], ["C", 0.8367, 0.5043, 0.0143], ["C", 0.0039, 0.8382, 0.0137], ["C", 0.0051, 0.3365, 0.013], ["Si", 0.1675, 0.6676, 0.0544], ["Si", 0.3334, 0.0003, 0.0548], ["Si", 0.1676, 0.1673, 0.0545], ["Si", 0.3335, 0.5, 0.0551], ["Si", 0.4995, 0.8337, 0.0548], ["Si", 0.4997, 0.3334, 0.0553], ["Si", 0.6668, 0.6676, 0.0553], ["Si", 0.833, 0.0002, 0.0551], ["Si", 0.6673, 0.1679, 0.055], ["Si", 0.8339, 0.5004, 0.0553], ["Si", 0.001, 0.8343, 0.055], ["Si", 0.0012, 0.3339, 0.0546], ["C", 0.1667, 0.5, 0.0687], ["C", 0.3333, 0.8333, 0.0687], ["C", 0.1667, 1.0, 0.0687], ["C", 0.3333, 0.3333, 0.0687], ["C", 0.5, 0.6667, 0.0687], ["C", 0.5, 0.1667, 0.0687], ["C", 0.6667, 0.5, 0.0687], ["C", 0.8333, 0.8333, 0.0687], ["C", 0.6667, 1.0, 0.0687], ["C", 0.8333, 0.3333, 0.0687], ["C", 0.0, 0.6667, 0.0687], ["C", 0.0, 0.1667, 0.0687], ["Si", 0.1667, 0.5, 0.1102], ["Si", 0.3333, 0.8333, 0.1102], ["Si", 0.1667, 1.0, 0.1102], ["Si", 0.3333, 0.3333, 0.1102], ["Si", 0.5, 0.6667, 0.1102], ["Si", 0.5, 0.1667, 0.1102], ["Si", 0.6667, 0.5, 0.1102], ["Si", 0.8333, 0.8333, 0.1102], ["Si", 0.6667, 1.0, 0.1102], ["Si", 0.8333, 0.3333, 0.1102], ["Si", 0.0, 0.6667, 0.1102], ["Si", 0.0, 0.1667, 0.1102], ["C", 0.1667, 0.6667, 0.124], ["C", 0.3333, 0.0, 0.124], ["C", 0.1667, 0.1667, 0.124], ["C", 0.3333, 0.5, 0.124], ["C", 0.5, 0.8333, 0.124], ["C", 0.5, 0.3333, 0.124], ["C", 0.6667, 0.6667, 0.124], ["C", 0.8333, 0.0, 0.124], ["C", 0.6667, 0.1667, 0.124], ["C", 0.8333, 0.5, 0.124], ["C", 0.0, 0.8333, 0.124], ["C", 0.0, 0.3333, 0.124], ["Si", 0.1667, 0.6667, 0.1653], ["Si", 0.3333, 0.0, 0.1653], ["Si", 0.1667, 0.1667, 0.1653], ["Si", 0.3333, 0.5, 0.1653], ["Si", 0.5, 0.8333, 0.1653], ["Si", 0.5, 0.3333, 0.1653], ["Si", 0.6667, 0.6667, 0.1653], ["Si", 0.8333, 0.0, 0.1653], ["Si", 0.6667, 0.1667, 0.1653], ["Si", 0.8333, 0.5, 0.1653], ["Si", 0.0, 0.8333, 0.1653], ["Si", 0.0, 0.3333, 0.1653], ["C", 1.0, 0.5, 0.1789], ["C", 0.1667, 0.8333, 0.1789], ["C", 0.0, 0.0, 0.1789], ["C", 0.1667, 0.3333, 0.1789], ["C", 0.3333, 0.6667, 0.1789], ["C", 0.3333, 0.1667, 0.1789], ["C", 0.5, 0.5, 0.1789], ["C", 0.6667, 0.8333, 0.1789], ["C", 0.5, 1.0, 0.1789], ["C", 0.6667, 0.3333, 0.1789], ["C", 0.8333, 0.6667, 0.1789], ["C", 0.8333, 0.1667, 0.1789], ["Si", 1.0, 0.5, 0.2203], ["Si", 0.1667, 0.8333, 0.2203], ["Si", 0.0, 0.0, 0.2203], ["Si", 0.1667, 0.3333, 0.2203], ["Si", 0.3333, 0.6667, 0.2203], ["Si", 0.3333, 0.1667, 0.2203], ["Si", 0.5, 0.5, 0.2203], ["Si", 0.6667, 0.8333, 0.2203], ["Si", 0.5, 1.0, 0.2203], ["Si", 0.6667, 0.3333, 0.2203], ["Si", 0.8333, 0.6667, 0.2203], ["Si", 0.8333, 0.1667, 0.2203], ["C", 0.1667, 0.6667, 0.2341], ["C", 0.3333, 0.0, 0.2341], ["C", 0.1667, 0.1667, 0.2341], ["C", 0.3333, 0.5, 0.2341], ["C", 0.5, 0.8333, 0.2341], ["C", 0.5, 0.3333, 0.2341], ["C", 0.6667, 0.6667, 0.2341], ["C", 0.8333, 0.0, 0.2341], ["C", 0.6667, 0.1667, 0.2341], ["C", 0.8333, 0.5, 0.2341], ["C", 0.0, 0.8333, 0.2341], ["C", 0.0, 0.3333, 0.2341], ["H", 0.1667, 0.6667, 0.2575], ["H", 0.3333, 0.0, 0.2575], ["H", 0.1667, 0.1667, 0.2575], ["H", 0.3333, 0.5, 0.2575], ["H", 0.5, 0.8333, 0.2575], ["H", 0.5, 0.3333, 0.2575], ["H", 0.6667, 0.6667, 0.2575], ["H", 0.8333, 0.0, 0.2575], ["H", 0.6667, 0.1667, 0.2575], ["H", 0.8333, 0.5, 0.2575], ["H", 0.0, 0.8333, 0.2575], ["H", 0.0, 0.3333, 0.2575], ["Al", 0.8332, 0.0088, 0.9516], ["O", 0.006, 0.6919, 0.674], ["O", 0.9497, 0.2326, 0.6982], ["O", 0.4126, 0.8848, 0.8052], ["O", 0.3481, 0.6469, 0.9639], ["O", 0.4167, 0.6447, 0.9125], ["Al", 0.6662, 0.6921, 0.8421], ["Al", 0.3145, 0.5158, 0.6604], ["O", 0.6754, 0.6726, 0.9202], ["Al", 0.1913, 0.5898, 0.8484], ["Al", 0.0313, 0.8645, 0.6624], ["O", 0.8164, 0.4062, 0.8024], ["Sr", 0.1719, 0.1477, 0.9256], ["Al", 0.7988, 0.9273, 0.6623], ["O", 0.2617, 0.56, 0.8174], ["O", 0.4541, 0.8065, 0.7346], ["O", 0.3361, 0.7503, 0.8633], ["Al", 0.1456, 0.3491, 0.7071], ["Al", 0.8293, 0.5787, 0.7922], ["O", 0.8356, 0.1624, 0.9641], ["Al", 0.7433, 0.3505, 0.8974], ["O", 0.4503, 0.6741, 0.6804], ["Al", 0.378, 0.504, 0.885], ["Al", 0.4812, 0.8564, 0.8376], ["Al", 0.0209, 0.7542, 0.7468], ["Sr", 0.2558, 0.6404, 0.7691], ["O", 0.5327, 0.9016, 0.9061], ["Al", 0.4818, 0.8335, 0.6579], ["O", 0.0231, 0.5765, 0.8462], ["O", 0.317, 0.9323, 0.9055], ["O", 0.1462, 0.4984, 0.6835], ["Al", 0.5413, 0.4956, 0.753], ["O", 0.5177, 0.0356, 0.8521], ["O", 0.3591, 0.1722, 0.9626], ["O", 0.9958, 0.4975, 0.9647], ["Al", 0.0291, 0.585, 0.7002], ["O", 0.3454, 0.6761, 0.6349], ["Al", 0.2962, 0.2032, 0.697], ["O", 0.4864, 0.99, 0.6353], ["O", 0.2732, 0.0379, 0.8283], ["O", 0.1575, 0.1892, 0.7208], ["O", 0.7599, 0.2505, 0.746], ["O", 0.653, 0.8491, 0.6356], ["O", 0.512, 0.026, 0.9644], ["O", 0.6739, 0.3667, 0.6353], ["O", 0.3893, 0.9097, 0.682], ["O", 0.5798, 0.199, 0.9115], ["Al", 0.9755, 0.5186, 0.9289], ["Al", 0.3634, 0.4736, 0.8169], ["Al", 0.6047, 0.7993, 0.9243], ["O", 0.3633, 0.0268, 0.7358], ["Sr", 0.029, 0.8135, 0.8439], ["O", 0.8023, 0.5069, 0.9193], ["Al", 0.3435, 0.8732, 0.7192], ["O", 0.8893, 0.62, 0.7243], ["Al", 0.0452, 0.188, 0.8421], ["O", 0.2187, 0.1295, 0.7737], ["O", 0.8036, 0.7624, 0.8676], ["O", 0.7307, 0.3549, 0.8608], ["O", 0.512, 0.1856, 0.7876], ["O", 0.0259, 0.8659, 0.9086], ["O", 0.6212, 0.8225, 0.8309], ["O", 0.16, 0.7312, 0.7273], ["O", 0.6873, 0.4768, 0.7671], ["Al", 0.6903, 0.5462, 0.9445], ["O", 0.8001, 0.9441, 0.9158], ["O", 0.1777, 0.8825, 0.6349], ["Al", 0.7718, 0.6582, 0.7033], ["O", 0.1414, 0.6665, 0.9152], ["O", 0.9723, 0.486, 0.6339], ["O", 0.0066, 0.0339, 0.8217], ["O", 0.9179, 0.3598, 0.9062], ["Al", 0.8745, 0.402, 0.838], ["O", 0.6833, 0.5157, 0.6783], ["Al", 0.3855, 0.1653, 0.7574], ["O", 0.4614, 0.2192, 0.682], ["Al", 0.4968, 0.0339, 0.8909], ["O", 0.8607, 0.83, 0.6842], ["O", 0.0105, 0.6898, 0.7827], ["O", 0.1571, 0.3722, 0.6369], ["Al", 0.356, 0.4989, 0.945], ["O", 0.3575, 0.3895, 0.9135], ["O", 0.9273, 0.1154, 0.7595], ["Al", 0.845, 0.5317, 0.6557], ["O", 0.8761, 0.4192, 0.683], ["O", 0.6661, 0.851, 0.9636], ["O", 0.8327, 0.6679, 0.9661], ["O", 0.9546, 0.2907, 0.8452], ["O", 0.665, 0.9278, 0.6875], ["O", 0.0555, 0.1794, 0.8807], ["Al", 0.5332, 0.3736, 0.6572], ["O", 0.9782, 0.8907, 0.7504], ["Al", 0.923, 0.2522, 0.7385], ["Al", 0.3396, 0.0254, 0.6579], ["Sr", 0.6665, 0.1747, 0.6931], ["O", 0.9635, 0.9745, 0.6383], ["O", 0.3697, 0.1792, 0.6337], ["O", 0.1671, 0.8489, 0.9632], ["Sr", 0.775, 0.8882, 0.7841], ["O", 0.097, 0.4111, 0.7404], ["O", 0.4691, 0.4795, 0.6365], ["O", 0.4518, 0.5207, 0.7832], ["Al", 0.3362, 0.7599, 0.9031], ["O", 0.5154, 0.5094, 0.9642], ["O", 0.1996, 0.3489, 0.9627], ["O", 0.6552, 0.3504, 0.9643], ["O", 0.2293, 0.2896, 0.8261], ["O", 0.199, 0.474, 0.8762], ["O", 0.3018, 0.3725, 0.6852], ["Al", 0.1925, 0.1206, 0.8107], ["O", 0.8513, 0.1865, 0.6391], ["O", 0.444, 0.3231, 0.7371], ["O", 0.77, 0.6752, 0.8134], ["O", 0.1915, 0.0193, 0.6801], ["O", 0.8494, 0.674, 0.6331], ["O", 0.4796, 0.54, 0.851], ["Al", 0.0241, 0.3239, 0.883], ["Al", 0.5208, 0.1792, 0.9493], ["Al", 0.8428, 0.809, 0.9036], ["O", 0.9892, 0.0103, 0.9644], ["Al", 0.1525, 0.8349, 0.9258], ["O", 0.6298, 0.6599, 0.7283], ["Al", 0.9834, 0.3554, 0.6608], ["Al", 0.4345, 0.0506, 0.8169], ["Al", 0.5557, 0.7659, 0.7104], ["Al", 0.6913, 0.3115, 0.7733], ["Al", 0.0643, 0.0774, 0.7492]]}, "structure_after_r2scan": {"lattice_angstrom": [[9.228, 5.328, 0.0], [-9.228, 5.328, 0.0], [0.0, 0.0, 45.713]], "sites_fractional": [["Si", 0.9958, 0.4987, 0.5978], ["Si", 0.1666, 0.8392, 0.5994], ["Si", 0.9915, 0.9938, 0.6022], ["Si", 0.1626, 0.3366, 0.6006], ["Si", 0.3312, 0.6659, 0.599], ["Si", 0.337, 0.1674, 0.5992], ["Si", 0.4927, 0.4952, 0.6002], ["Si", 0.6622, 0.8332, 0.5995], ["Si", 0.4974, 0.9986, 0.5994], ["Si", 0.6666, 0.3368, 0.5984], ["Si", 0.8343, 0.6665, 0.5984], ["Si", 0.8348, 0.1705, 0.6019], ["C", 0.165, 0.6688, 0.5866], ["C", 0.3338, 0.0007, 0.5849], ["C", 0.1633, 0.1654, 0.5892], ["C", 0.3302, 0.499, 0.5857], ["C", 0.4978, 0.833, 0.5854], ["C", 0.4994, 0.335, 0.585], ["C", 0.6629, 0.6653, 0.5872], ["C", 0.8308, 0.001, 0.5873], ["C", 0.6663, 0.1671, 0.5873], ["C", 0.8316, 0.5002, 0.584], ["C", 0.9988, 0.8356, 0.5856], ["C", 0.9979, 0.3324, 0.5853], ["Si", 0.1665, 0.6673, 0.5447], ["Si", 0.3336, 0.0, 0.5442], ["Si", 0.1654, 0.1659, 0.5457], ["Si", 0.3327, 0.4995, 0.5445], ["Si", 0.4996, 0.8332, 0.5443], ["Si", 0.5, 0.3339, 0.5442], ["Si", 0.6655, 0.666, 0.545], ["Si", 0.8333, 0.0005, 0.5452], ["Si", 0.6669, 0.1666, 0.5451], ["Si", 0.8329, 0.4999, 0.5437], ["Si", 0.0, 0.8343, 0.5445], ["Si", 0.9994, 0.3325, 0.5444], ["C", 0.1667, 0.5, 0.5308], ["C", 0.3333, 0.8333, 0.5308], ["C", 0.1667, 1.0, 0.5308], ["C", 0.3333, 0.3333, 0.5308], ["C", 0.5, 0.6667, 0.5308], ["C", 0.5, 0.1667, 0.5308], ["C", 0.6667, 0.5, 0.5308], ["C", 0.8333, 0.8333, 0.5308], ["C", 0.6667, 1.0, 0.5308], ["C", 0.8333, 0.3333, 0.5308], ["C", 0.0, 0.6667, 0.5308], ["C", 0.0, 0.1667, 0.5308], ["Si", 0.1667, 0.5, 0.4893], ["Si", 0.3333, 0.8333, 0.4893], ["Si", 0.1667, 1.0, 0.4893], ["Si", 0.3333, 0.3333, 0.4893], ["Si", 0.5, 0.6667, 0.4893], ["Si", 0.5, 0.1667, 0.4893], ["Si", 0.6667, 0.5, 0.4893], ["Si", 0.8333, 0.8333, 0.4893], ["Si", 0.6667, 1.0, 0.4893], ["Si", 0.8333, 0.3333, 0.4893], ["Si", 0.0, 0.6667, 0.4893], ["Si", 0.0, 0.1667, 0.4893], ["C", 0.1667, 0.6667, 0.4755], ["C", 0.3333, 0.0, 0.4755], ["C", 0.1667, 0.1667, 0.4755], ["C", 0.3333, 0.5, 0.4755], ["C", 0.5, 0.8333, 0.4755], ["C", 0.5, 0.3333, 0.4755], ["C", 0.6667, 0.6667, 0.4755], ["C", 0.8333, 0.0, 0.4755], ["C", 0.6667, 0.1667, 0.4755], ["C", 0.8333, 0.5, 0.4755], ["C", 0.0, 0.8333, 0.4755], ["C", 0.0, 0.3333, 0.4755], ["Si", 0.1667, 0.6667, 0.4342], ["Si", 0.3333, 0.0, 0.4342], ["Si", 0.1667, 0.1667, 0.4342], ["Si", 0.3333, 0.5, 0.4342], ["Si", 0.5, 0.8333, 0.4342], ["Si", 0.5, 0.3333, 0.4342], ["Si", 0.6667, 0.6667, 0.4342], ["Si", 0.8333, 0.0, 0.4342], ["Si", 0.6667, 0.1667, 0.4342], ["Si", 0.8333, 0.5, 0.4342], ["Si", 0.0, 0.8333, 0.4342], ["Si", 0.0, 0.3333, 0.4342], ["C", 1.0, 0.5, 0.4206], ["C", 0.1667, 0.8333, 0.4206], ["C", 0.0, 0.0, 0.4206], ["C", 0.1667, 0.3333, 0.4206], ["C", 0.3333, 0.6667, 0.4206], ["C", 0.3333, 0.1667, 0.4206], ["C", 0.5, 0.5, 0.4206], ["C", 0.6667, 0.8333, 0.4206], ["C", 0.5, 1.0, 0.4206], ["C", 0.6667, 0.3333, 0.4206], ["C", 0.8333, 0.6667, 0.4206], ["C", 0.8333, 0.1667, 0.4206], ["Si", 1.0, 0.5, 0.3792], ["Si", 0.1667, 0.8333, 0.3792], ["Si", 0.0, 0.0, 0.3792], ["Si", 0.1667, 0.3333, 0.3792], ["Si", 0.3333, 0.6667, 0.3792], ["Si", 0.3333, 0.1667, 0.3792], ["Si", 0.5, 0.5, 0.3792], ["Si", 0.6667, 0.8333, 0.3792], ["Si", 0.5, 1.0, 0.3792], ["Si", 0.6667, 0.3333, 0.3792], ["Si", 0.8333, 0.6667, 0.3792], ["Si", 0.8333, 0.1667, 0.3792], ["C", 0.1667, 0.6667, 0.3654], ["C", 0.3333, 0.0, 0.3654], ["C", 0.1667, 0.1667, 0.3654], ["C", 0.3333, 0.5, 0.3654], ["C", 0.5, 0.8333, 0.3654], ["C", 0.5, 0.3333, 0.3654], ["C", 0.6667, 0.6667, 0.3654], ["C", 0.8333, 0.0, 0.3654], ["C", 0.6667, 0.1667, 0.3654], ["C", 0.8333, 0.5, 0.3654], ["C", 0.0, 0.8333, 0.3654], ["C", 0.0, 0.3333, 0.3654], ["H", 0.1667, 0.6667, 0.342], ["H", 0.3333, 0.0, 0.342], ["H", 0.1667, 0.1667, 0.342], ["H", 0.3333, 0.5, 0.342], ["H", 0.5, 0.8333, 0.342], ["H", 0.5, 0.3333, 0.342], ["H", 0.6667, 0.6667, 0.342], ["H", 0.8333, 0.0, 0.342], ["H", 0.6667, 0.1667, 0.342], ["H", 0.8333, 0.5, 0.342], ["H", 0.0, 0.8333, 0.342], ["H", 0.0, 0.3333, 0.342], ["Si", 0.0007, 0.498, 0.9997], ["Si", 0.1685, 0.8335, 0.9984], ["Si", 0.9999, 0.9987, 0.0004], ["Si", 0.1713, 0.3331, 0.9986], ["Si", 0.3349, 0.6611, 0.9985], ["Si", 0.3378, 0.1647, 0.9994], ["Si", 0.5035, 0.4993, 0.0013], ["Si", 0.6627, 0.8304, 0.0007], ["Si", 0.5016, 0.9999, 0.9999], ["Si", 0.669, 0.3371, 0.0011], ["Si", 0.8367, 0.6674, 0.0008], ["Si", 0.8349, 0.1675, 0.9995], ["C", 0.169, 0.6661, 0.0121], ["C", 0.3343, 0.9983, 0.0135], ["C", 0.1694, 0.1654, 0.0124], ["C", 0.3356, 0.4976, 0.014], ["C", 0.4981, 0.8315, 0.0131], ["C", 0.5008, 0.3324, 0.0143], ["C", 0.6682, 0.6672, 0.014], ["C", 0.8319, 0.9981, 0.0137], ["C", 0.6691, 0.1689, 0.0134], ["C", 0.8357, 0.5002, 0.0142], ["C", 0.0028, 0.834, 0.0134], ["C", 0.0034, 0.3322, 0.0129], ["Si", 0.1674, 0.6668, 0.0542], ["Si", 0.3331, 0.9994, 0.0548], ["Si", 0.1675, 0.1665, 0.0545], ["Si", 0.3334, 0.4994, 0.055], ["Si", 0.4991, 0.8328, 0.0548], ["Si", 0.4996, 0.3328, 0.0554], ["Si", 0.6668, 0.667, 0.0553], ["Si", 0.8328, 0.9995, 0.055], ["Si", 0.6673, 0.1673, 0.0549], ["Si", 0.8337, 0.4997, 0.0553], ["Si", 0.0008, 0.8335, 0.0548], ["Si", 0.0008, 0.333, 0.0545], ["C", 0.1667, 0.5, 0.0687], ["C", 0.3333, 0.8333, 0.0687], ["C", 0.1667, 1.0, 0.0687], ["C", 0.3333, 0.3333, 0.0687], ["C", 0.5, 0.6667, 0.0687], ["C", 0.5, 0.1667, 0.0687], ["C", 0.6667, 0.5, 0.0687], ["C", 0.8333, 0.8333, 0.0687], ["C", 0.6667, 1.0, 0.0687], ["C", 0.8333, 0.3333, 0.0687], ["C", 0.0, 0.6667, 0.0687], ["C", 0.0, 0.1667, 0.0687], ["Si", 0.1667, 0.5, 0.1102], ["Si", 0.3333, 0.8333, 0.1102], ["Si", 0.1667, 1.0, 0.1102], ["Si", 0.3333, 0.3333, 0.1102], ["Si", 0.5, 0.6667, 0.1102], ["Si", 0.5, 0.1667, 0.1102], ["Si", 0.6667, 0.5, 0.1102], ["Si", 0.8333, 0.8333, 0.1102], ["Si", 0.6667, 1.0, 0.1102], ["Si", 0.8333, 0.3333, 0.1102], ["Si", 0.0, 0.6667, 0.1102], ["Si", 0.0, 0.1667, 0.1102], ["C", 0.1667, 0.6667, 0.124], ["C", 0.3333, 0.0, 0.124], ["C", 0.1667, 0.1667, 0.124], ["C", 0.3333, 0.5, 0.124], ["C", 0.5, 0.8333, 0.124], ["C", 0.5, 0.3333, 0.124], ["C", 0.6667, 0.6667, 0.124], ["C", 0.8333, 0.0, 0.124], ["C", 0.6667, 0.1667, 0.124], ["C", 0.8333, 0.5, 0.124], ["C", 0.0, 0.8333, 0.124], ["C", 0.0, 0.3333, 0.124], ["Si", 0.1667, 0.6667, 0.1653], ["Si", 0.3333, 0.0, 0.1653], ["Si", 0.1667, 0.1667, 0.1653], ["Si", 0.3333, 0.5, 0.1653], ["Si", 0.5, 0.8333, 0.1653], ["Si", 0.5, 0.3333, 0.1653], ["Si", 0.6667, 0.6667, 0.1653], ["Si", 0.8333, 0.0, 0.1653], ["Si", 0.6667, 0.1667, 0.1653], ["Si", 0.8333, 0.5, 0.1653], ["Si", 0.0, 0.8333, 0.1653], ["Si", 0.0, 0.3333, 0.1653], ["C", 1.0, 0.5, 0.1789], ["C", 0.1667, 0.8333, 0.1789], ["C", 0.0, 0.0, 0.1789], ["C", 0.1667, 0.3333, 0.1789], ["C", 0.3333, 0.6667, 0.1789], ["C", 0.3333, 0.1667, 0.1789], ["C", 0.5, 0.5, 0.1789], ["C", 0.6667, 0.8333, 0.1789], ["C", 0.5, 1.0, 0.1789], ["C", 0.6667, 0.3333, 0.1789], ["C", 0.8333, 0.6667, 0.1789], ["C", 0.8333, 0.1667, 0.1789], ["Si", 1.0, 0.5, 0.2203], ["Si", 0.1667, 0.8333, 0.2203], ["Si", 0.0, 0.0, 0.2203], ["Si", 0.1667, 0.3333, 0.2203], ["Si", 0.3333, 0.6667, 0.2203], ["Si", 0.3333, 0.1667, 0.2203], ["Si", 0.5, 0.5, 0.2203], ["Si", 0.6667, 0.8333, 0.2203], ["Si", 0.5, 1.0, 0.2203], ["Si", 0.6667, 0.3333, 0.2203], ["Si", 0.8333, 0.6667, 0.2203], ["Si", 0.8333, 0.1667, 0.2203], ["C", 0.1667, 0.6667, 0.2341], ["C", 0.3333, 0.0, 0.2341], ["C", 0.1667, 0.1667, 0.2341], ["C", 0.3333, 0.5, 0.2341], ["C", 0.5, 0.8333, 0.2341], ["C", 0.5, 0.3333, 0.2341], ["C", 0.6667, 0.6667, 0.2341], ["C", 0.8333, 0.0, 0.2341], ["C", 0.6667, 0.1667, 0.2341], ["C", 0.8333, 0.5, 0.2341], ["C", 0.0, 0.8333, 0.2341], ["C", 0.0, 0.3333, 0.2341], ["H", 0.1667, 0.6667, 0.2575], ["H", 0.3333, 0.0, 0.2575], ["H", 0.1667, 0.1667, 0.2575], ["H", 0.3333, 0.5, 0.2575], ["H", 0.5, 0.8333, 0.2575], ["H", 0.5, 0.3333, 0.2575], ["H", 0.6667, 0.6667, 0.2575], ["H", 0.8333, 0.0, 0.2575], ["H", 0.6667, 0.1667, 0.2575], ["H", 0.8333, 0.5, 0.2575], ["H", 0.0, 0.8333, 0.2575], ["H", 0.0, 0.3333, 0.2575], ["Al", 0.8296, 0.999, 0.9513], ["O", 0.0056, 0.6747, 0.6741], ["O", 0.9414, 0.2059, 0.6994], ["O", 0.411, 0.8556, 0.8056], ["O", 0.3479, 0.6391, 0.9634], ["O", 0.4126, 0.6234, 0.9124], ["Al", 0.6622, 0.6611, 0.8428], ["Al", 0.315, 0.4959, 0.6601], ["O", 0.6717, 0.6553, 0.9201], ["Al", 0.189, 0.5613, 0.8486], ["Al", 0.0321, 0.8478, 0.6626], ["O", 0.8104, 0.3729, 0.8025], ["Sr", 0.1713, 0.1292, 0.9268], ["Al", 0.7949, 0.9017, 0.6632], ["O", 0.2599, 0.5301, 0.8179], ["O", 0.4448, 0.7746, 0.7345], ["O", 0.332, 0.7227, 0.8636], ["Al", 0.1367, 0.3216, 0.7067], ["Al", 0.8231, 0.5454, 0.7924], ["O", 0.8326, 0.1532, 0.9637], ["Al", 0.74, 0.3308, 0.8975], ["O", 0.4482, 0.653, 0.68], ["Al", 0.3749, 0.4796, 0.8857], ["Al", 0.4783, 0.8282, 0.8382], ["Al", 0.0163, 0.7253, 0.7468], ["Sr", 0.2482, 0.6087, 0.7693], ["O", 0.5289, 0.8811, 0.9065], ["Al", 0.4788, 0.8154, 0.658], ["O", 0.0204, 0.5462, 0.8457], ["O", 0.3127, 0.9114, 0.9049], ["O", 0.1411, 0.4754, 0.6835], ["Al", 0.5346, 0.4627, 0.7528], ["O", 0.5141, 0.0083, 0.8524], ["O", 0.3597, 0.1655, 0.963], ["O", 0.9916, 0.4877, 0.9647], ["Al", 0.024, 0.5626, 0.6998], ["O", 0.3441, 0.6644, 0.6348], ["Al", 0.2994, 0.1853, 0.6986], ["O", 0.4846, 0.9806, 0.6357], ["O", 0.2656, 0.004, 0.8279], ["O", 0.152, 0.1634, 0.7207], ["O", 0.7543, 0.2197, 0.7462], ["O", 0.6514, 0.8396, 0.636], ["O", 0.5102, 0.0174, 0.9645], ["O", 0.6734, 0.3585, 0.6344], ["O", 0.3877, 0.889, 0.6821], ["O", 0.5746, 0.181, 0.9115], ["Al", 0.9717, 0.4988, 0.9287], ["Al", 0.3593, 0.4419, 0.8174], ["Al", 0.6018, 0.7812, 0.9251], ["O", 0.3513, 0.993, 0.7368], ["Sr", 0.0241, 0.7832, 0.8447], ["O", 0.7996, 0.4888, 0.9188], ["Al", 0.3382, 0.8454, 0.719], ["O", 0.8841, 0.5925, 0.7241], ["Al", 0.0417, 0.1579, 0.8433], ["O", 0.2124, 0.1011, 0.7739], ["O", 0.8008, 0.7371, 0.868], ["O", 0.7284, 0.3291, 0.8609], ["O", 0.5054, 0.1548, 0.7877], ["O", 0.023, 0.8468, 0.9084], ["O", 0.6157, 0.7902, 0.8315], ["O", 0.1545, 0.7028, 0.727], ["O", 0.6805, 0.444, 0.7671], ["Al", 0.6881, 0.5308, 0.9448], ["O", 0.7968, 0.9265, 0.9159], ["O", 0.1772, 0.8726, 0.6348], ["Al", 0.7684, 0.6345, 0.7036], ["O", 0.1379, 0.6468, 0.9151], ["O", 0.9738, 0.4812, 0.633], ["O", 0.0017, 0.0041, 0.8226], ["O", 0.9147, 0.3387, 0.9063], ["Al", 0.871, 0.3718, 0.8379], ["O", 0.6792, 0.497, 0.6778], ["Al", 0.378, 0.1334, 0.758], ["O", 0.4624, 0.1988, 0.6818], ["Al", 0.4938, 0.0136, 0.8913], ["O", 0.8591, 0.8075, 0.6848], ["O", 0.0034, 0.6566, 0.7823], ["O", 0.1562, 0.363, 0.6363], ["Al", 0.354, 0.4857, 0.9454], ["O", 0.3574, 0.37, 0.9148], ["O", 0.9233, 0.0861, 0.7601], ["Al", 0.8419, 0.5176, 0.6551], ["O", 0.8749, 0.4016, 0.6814], ["O", 0.6646, 0.8414, 0.9637], ["O", 0.8299, 0.658, 0.9657], ["O", 0.9497, 0.26, 0.8458], ["O", 0.6636, 0.903, 0.6887], ["O", 0.0522, 0.1536, 0.8819], ["Al", 0.5267, 0.3527, 0.6565], ["O", 0.9745, 0.8624, 0.7507], ["Al", 0.9188, 0.2233, 0.7391], ["Al", 0.3417, 0.0129, 0.6582], ["Sr", 0.6754, 0.1558, 0.6911], ["O", 0.9594, 0.9607, 0.6388], ["O", 0.3722, 0.1726, 0.634], ["O", 0.1678, 0.8421, 0.9628], ["Sr", 0.7752, 0.8606, 0.7852], ["O", 0.0937, 0.3827, 0.7408], ["O", 0.4641, 0.4663, 0.6364], ["O", 0.4459, 0.4842, 0.7835], ["Al", 0.3328, 0.7388, 0.9034], ["O", 0.5141, 0.5015, 0.9644], ["O", 0.1957, 0.3405, 0.9627], ["O", 0.6528, 0.3426, 0.9641], ["O", 0.2249, 0.2583, 0.8268], ["O", 0.1948, 0.4465, 0.8768], ["O", 0.2975, 0.3499, 0.6853], ["Al", 0.1863, 0.0899, 0.811], ["O", 0.8526, 0.1844, 0.6381], ["O", 0.4352, 0.2894, 0.7365], ["O", 0.7654, 0.6414, 0.8142], ["O", 0.1928, 0.0025, 0.6806], ["O", 0.8512, 0.6651, 0.6334], ["O", 0.4754, 0.5094, 0.8517], ["Al", 0.0196, 0.2975, 0.8836], ["Al", 0.5192, 0.1697, 0.9495], ["Al", 0.8399, 0.7918, 0.9038], ["O", 0.986, 0.0026, 0.9644], ["Al", 0.1495, 0.8157, 0.9258], ["O", 0.6227, 0.6297, 0.7283], ["Al", 0.9872, 0.35, 0.658], ["Al", 0.4286, 0.0193, 0.8172], ["Al", 0.5505, 0.7391, 0.7106], ["Al", 0.6849, 0.2791, 0.7735], ["Al", 0.06, 0.0496, 0.749]]}, "definitions": "The barrier for holes is the channel's valence edge less the insulator's, and that for electrons is the insulator's conduction edge less the channel's. By our own rule, the glass's valence edge passes over one filled level for every 20 anions, which in oxides usually puts it 0.2 to 0.7 eV under the highest, and with nitrogen can put it further. Its conduction edge passes over up to as many empty levels that are spread over fewer than ten atoms.", "run_times": ["r²SCAN and HSE06 on the channel's crystal (8 atoms): 8 s on 16 vCPUs (Intel Xeon).", "melt, quench and vibrations of the glass with PET-MAD, 6 runs (120 atoms): 1,367 to 4,129 s each on 4 vCPUs (AMD EPYC, Intel Xeon).", "r²SCAN relaxation of the glass in the DFT code, 6 runs (120 atoms): 89 to 369 s each on 16 vCPUs (AMD EPYC, Intel Xeon).", "levels of the glass in the DFT code, once with HSE06 and twice with dielectric-dependent PBE0, 6 runs (120 atoms): 145 to 418 s each on 16 vCPUs (AMD EPYC, Intel Xeon).", "melt and quench of the insulator on the channel with PET-MAD, 10 runs (295 atoms): 762 to 1,930 s each on 16 vCPUs (AMD EPYC, Intel Xeon).", "r²SCAN relaxation of the stack in the DFT code, 10 runs (391 atoms): 172 to 510 s each on 16 vCPUs (AMD EPYC, Intel Xeon)."]}